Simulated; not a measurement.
{"formula": "Sc6FeTe2", "space_group": "P-62m", "property": "orbital make-up of the electronic states", "method": {"name": "r²SCAN, with Löwdin's projections of the states", "program": "our DFT code", "known_error": "In our tests on 61 crystals, our DFT code and VASP agreed within 0.05 eV on a centre and 1 point on a share nine times in ten, but another choice of orbitals often changes a share by 10 to 60% of itself, and typically moves a centre by 0.1 eV, or by 0.3 for an early metal's d and 0.7 for a metal's p."}, "notes": ["Our DFT code projects the states on free atoms' orbitals, made orthogonal by Löwdin's method, and our own script averages over energy, so counts and shares are approximate.", "A shell's centre is the mean energy of the middle 80% of its filled states, over all its element's atoms, and its marks are the means around their 10% and 90% points. Its count includes its share of the bonds, so a formally empty shell has one too.", "Energies are from the Fermi level, and states are counted down to −12 eV, or −17 for Sc 3d, Te 5s and Te 5p. A shell may have gaps between its marks, so its centre is a mean and needn't be a level. Weight in a distant band can pull a mark far out, and the centre too.", "Densities of states are of both spins, and are converged to about 5%, except beside narrow peaks and in dips. Those at the Fermi level are averaged over about 0.1 eV, so beside a steep edge they take in its tail.", "The rest of the states lies in shells that aren't named, such as most elements' outer s, or in no orbital, as between the atoms. Most metals' empty p shells aren't projected on, so their neighbours' counts and shares take in part of that weight.", "The d shell of Sc is wide enough to take in part of the neighbours' states, so its weight in the filled states and at the Fermi level can be too high.", "These states are calculated without spin–orbit coupling, which would split Te 5p.", "The remaining notes are on the crystal's structure and ground state.", "r²SCAN can give a metal moments that are too large, or that the real one lacks, and can choose the wrong order."], "structure": {"cell": {"a": 7.71, "c": 3.853}, "sites": [["Sc", "3f", 0.3905, 0, 0], ["Sc", "3g", 0.7645, 0, 0.5], ["Fe", "1a", 0, 0, 0], ["Te", "2d", "1/3", "2/3", 0.5]], "relaxed_in": "r²SCAN", "starting_structure": "a calculated one from the Materials Project"}, "values": {"filled_shells": {"Sc 3d": {"electrons_per_atom": 2.0, "centre_eV": -1.49, "lower_mark_eV": -4.7, "upper_mark_eV": -0.2}, "Fe 3d": {"electrons_per_atom": 6.8, "centre_eV": -2.43, "lower_mark_eV": -3.1, "upper_mark_eV": -0.9}, "Te 5s": {"electrons_per_atom": 1.7, "centre_eV": -12.9, "lower_mark_eV": -13.3, "upper_mark_eV": -11.4}, "Te 5p": {"electrons_per_atom": 4.6, "centre_eV": -4.72, "lower_mark_eV": -5.9, "upper_mark_eV": -2.9}}, "states_at_the_fermi_level_per_eV_per_atom": 0.84, "mean_states_per_eV_per_atom_in_ranges_from_the_fermi_level": {"−1.5 to 0 eV": 0.87, "−0.3 to 0 eV": 0.68, "0 to 0.3 eV": 0.9, "0 to 1.5 eV": 1.05}, "shares_at_the_fermi_level_percent": {"Sc 3d": 81, "Fe 3d": 7, "Te 5p": 1, "the rest": 11}, "states_at_the_fermi_level_per_eV_per_atom_of_its_element": {"Sc 3d": 1.02, "Fe 3d": 0.55, "Te 5s": 0.004, "Te 5p": 0.042}}, "ground_state": {"method": "r²SCAN", "program": "our DFT code", "energy_above_hull_meV_per_atom": 0, "magnetic_order": "ferromagnetic"}, "notes_on_the_results": {"notes": ["Within 1.5 eV of the Fermi level the density of states, per eV and atom and averaged over about 0.1 eV, is highest (1.39) at −0.95 eV. It stays above half of that from −1.78 to −0.28 eV. Within 1.5 eV of the Fermi level it is lowest (0.63) at −0.15 eV."]}, "run_times": {"this_property": ["Our DFT code, r²SCAN single point with density of states (9 atoms, 324 k-points, 1,700-point k-mesh for the density of states, spin-polarised): 70 s on 16 vCPUs (Intel Xeon)."]}}